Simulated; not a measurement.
{"formula": "BaSr4H10", "space_group": "R-3m", "property": "refractive index and optical absorption", "method": {"name": "r²SCAN by independent particles, moved to HSE06's gap, without excitons, local fields, phonons or spin–orbit coupling", "program": "dft", "known_error": "In our tests on 54 crystals with direct gaps over 1.2 eV, it missed the refractive index measured below the gap by 3% on average, while Abbe numbers were about a quarter too high, and absorption near the edge was often only half the measured."}, "notes": ["The onsets share the error of HSE06's gap. In our tests on 150 semiconductors to which it gave 1 to 4 eV, HSE06 missed the measured gap by 0.3 eV on average, and was up to about 1 eV too narrow in ionic ones.", "Coordinates of k are in the reciprocal axes of the conventional cell.", "The remaining notes are on the crystal's structure and ground state.", "The gap in r²SCAN is typically 20 to 30% too narrow, by our tests."], "caution": "Some of these results are doubtful; see the notes after them.", "structure": {"cell": {"a": 4.212, "c": 51.565}, "sites": [["Ba", "3a", 0, 0, 0], ["Sr", "6c", 0, 0, 0.1992], ["Sr", "6c", 0, 0, 0.4025], ["H", "6c", 0, 0, 0.0531], ["H", "6c", 0, 0, 0.1501], ["H", "6c", 0, 0, 0.2482], ["H", "6c", 0, 0, 0.3533], ["H", "6c", 0, 0, 0.4516]], "relaxed_in": "r²SCAN", "starting_structure": "a calculated one from the Alexandria database"}, "values": {"refractive_index_at_long_wavelengths": 1.79, "electronic_permittivity": 3.22, "refractive_index_at_589_nm": 1.85, "birefringence_at_long_wavelengths": 0.001, "birefringence_at_589_nm": 0.001, "abbe_number": null, "onset_of_direct_absorption_at_1_per_μm_eV": 3.37, "onset_above_band_gap_eV": 1.6, "onset_of_direct_absorption_at_10_per_μm_eV": 4.4, "direct_absorption_at_589_nm_per_μm": 0, "efficiency_of_an_ideal_solar_cell_0.5_μm_thick_by_direct_absorption_percent": 0.7}, "ground_state": {"method": "r²SCAN", "program": "dft", "energy_above_hull_meV_per_atom": 39, "magnetic_order": "none"}, "notes_on_the_results": {"notes": ["Every transition is moved up by 0.72 eV, which makes the least direct gap 3.33 eV, as in HSE06. The band gap in HSE06 is 1.78 eV, and without phonons nothing is absorbed between the two.", "The transition across r²SCAN's least direct gap, at the zone-boundary point k = (0, 0.5, 1), is weak: its Kane energy 2|p|²/m is 0.33 eV, as a mean over polarisations (0.40 across c and 0.20 along c). The first transition at that point whose mean Kane energy is 1 eV or more lies 0.41 eV higher.", "Some polarisation reaches 1 per μm at 3.36 eV, and at 3.72 eV all of them do, a spread of 0.36 eV. By axis, it is first reached at 3.36 eV across c and 3.72 eV along c. In between, the strongest absorption falls back to 1.3 per μm, at 3.70 eV.", "Up to 10 eV, the mean ε₂, smoothed by 0.1 eV, has peaks of 3.8 at 5.8 eV, 3.1 at 7.6 eV and 3.4 at 9.3 eV.", "The mean index rises by 0.0501 from 656 to 486 nm, for an Abbe number of 17.1, which doesn't count, since with phonons the crystal would absorb some of that light across its indirect gap.", "Sunlight (AM1.5G) offers 20.3 mA/cm² above the band gap of 1.78 eV, of which a film 500 nm thick on a mirror, with no reflection at its front, absorbs 0.6 by direct transitions. With only the radiative loss of a perfect absorber with that gap, a film's efficiency would be 0.7%. With so indirect a gap a real film also absorbs with a phonon's help, as silicon does, and could be far more efficient."]}, "run_times": {"this_property": ["HSE06 single point with band energies (15 atoms, 100 k-points, bands at 2 k-points): 28 s on 16 vCPUs (Intel Xeon).", "r²SCAN single point with independent-particle optics (15 atoms, 100 k-points, 108 bands, k·p interpolation between the k-points): 41 s on 4 vCPUs (Intel Xeon).", "r²SCAN single point with independent-particle optics (15 atoms, 100 k-points, 1 k-point for the optics, 52 empty bands): 20 s on 4 vCPUs (Intel Xeon).", "Together these used 12 vCPU-minutes."]}}